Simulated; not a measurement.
{"material": "amorphous SiO₂/largely crystalline HfO₂ with an oxide layer of 75% Al and 25% Sc", "family": "dipole layers between amorphous silica and largely crystalline hafnia", "design": {"dopant": "Sc", "codopant": "Al", "share": 75}, "added_cations_1e14_per_cm2": {"Al": 5.44, "Sc": 1.81}, "method": "Learned potentials made this structure. NEP89 quenched the two films, and PET-MAD relaxed them, and then, with every mass set to 25 u, melted the middle of the stack at 5000 K, held it at 3200 K for 4.5 ps, cooled it to 1400 K in 9 ps and then to 100 K, and relaxed it. r²SCAN at 500 eV (PAW, Γ point, dipole correction) then relaxed it for up to 12 steps, towards 0.12 eV/Å. Atoms tagged 0 stayed where the potentials put them, and those tagged 2 moved as one body. The undoped stacks' and crystalline oxides' values were calculated beforehand in the DFT code, with the same PAW files. A threshold shift is the vacuum step of a blank, which is the same stack with a layer of HfO₂, less this stack's.", "check_against_measurements": "This method missed its check: for six elements, differences between mean shifts were 0.32 V off, where 0.25 was allowed and predicting no change gives 0.44. That supports a large change's direction, and not its size. The other quantities are unchecked. Measured with Al alone, in other stacks: +40 mV for each 10¹⁴/cm² (Suarez-Segovia et al., IEEE Electron Device Letters), and +0.12 V for 0.56 nm of its oxide (Zheng et al., IEEE Transactions on Electron Devices, 2022). Measured with Sc alone, in other stacks: −0.05 V for a whole film of its oxide, with fixed charge taken out (Adachi et al., ECS Transactions 11(4), 157, 2007).", "limits": "There is no silicon channel, gate metal or fixed charge, and the layer was put at the interface by hand. The potentials have no explicit long-range electrostatics. PET-MAD's energies favour large dipoles more than r²SCAN's do, so it probably exaggerates differences between layers. The slab's free faces can set its gap. The melt's height is fixed by an assumed volume for each oxide, which the added thickness mostly repeats.", "note": "This is one small glass. Its step scatters from glass to glass by 0.6 to 1.2 V, depending on the layer, so only the mean of many is a prediction. A state's shares are as the DFT code divides it among the atoms, and another division would give other shares.", "zero_of_the_shifts": "The blank only adds HfO₂ to HfO₂, which should shift nothing, yet its vacuum step lies 0.26 ± 0.05 V from that of the stack with no layer, for an unknown cause. So the zero of these shifts is unsure by about that much, and those from the blank were mostly more negative than the measured ones.", "threshold_shift_of_all_cells_V": {"mean": 0.098, "standard_error": 0.076, "cells": 128, "mean_from_the_stack_with_no_layer": 0.363}, "r2SCAN": {"vacuum_step_hafnia_less_silica_eV": -1.561, "slab_gap_eV": 4.187, "highest_filled_state_shares": {"Si": 0.0, "O": 0.95, "Hf": 0.03, "Al": 0.01, "Sc": 0.0}, "lowest_empty_state_shares": {"Si": 0.0, "O": 0.39, "Hf": 0.6, "Al": 0.0, "Sc": 0.0}, "threshold_shift_V": 0.156, "largest_force_left_eV_per_angstrom": 0.11, "dopants": {"Al": {"effective_coordination_number": 4.18, "oxygen_bond_angstrom": 1.784, "share_of_its_oxygens_on_Si": 0.45, "share_of_its_oxygens_on_Hf": 0.6}, "Sc": {"effective_coordination_number": 4.12, "oxygen_bond_angstrom": 2.015, "share_of_its_oxygens_on_Si": 0.33, "share_of_its_oxygens_on_Hf": 0.78}}, "Si_O_Si_bridges": 41, "oxygens_on_one_Si": 14, "O_O_bonds": 0}, "structure_from_the_learned_potentials": {"cell_angstrom": [10.5, 10.5, 28.0], "elements": "Si O Si O O Si Si O Si O O O O Si O Si O O O O Si O Si O O Si Si Si O O O O Si O O Si O O O Si O O O Si O Si O O O O O O O Si Si O O O O O O O Si Si Si O Si O O Si O O O Hf O O O Hf Hf O Hf O O O O O O O O O O Hf O O O Hf O O O Hf O O O O O Hf O O O Hf O Hf O Hf Hf O Hf O O O O O Hf Hf O Hf Hf O O O Hf O Hf Hf O O Hf O O O Hf O Hf Hf Al O O Al O O Al Sc Al Al Al O O O O O O O O Sc", "tags": "00001100011011111111101000011110101011010100110101001100111000000000110012211121221212212221111111212211222122122122121112221111221221122122211111111111111111111111", "positions_angstrom": [[4.75, 7.036, 8.558], [2.42, 5.132, 5.812], [0.911, 1.338, 6.077], [9.968, 1.146, 5.308], [9.588, 0.672, 9.81], [7.346, 5.658, 9.246], [4.015, 5.354, 6.189], [6.361, 6.863, 8.768], [9.177, 10.267, 5.741], [10.124, 8.179, 9.538], [5.514, 1.049, 11.916], [8.077, 5.046, 7.91], [1.544, 9.502, 17.021], [4.255, 0.843, 10.959], [6.6, 4.581, 10.216], [2.358, 7.587, 13.7], [3.032, 4.464, 10.148], [8.42, 6.398, 10.185], [4.551, 0.897, 9.36], [2.076, 8.689, 9.533], [1.637, 4.662, 9.353], [4.184, 5.686, 7.798], [3.15, 8.444, 10.714], [8.884, 2.545, 8.022], [4.571, 6.675, 5.401], [6.017, 2.934, 6.164], [1.333, 4.062, 6.405], [8.145, 0.183, 10.399], [2.653, 7.776, 12.119], [6.342, 5.986, 12.508], [3.666, 9.866, 11.212], [9.097, 10.41, 7.381], [0.495, 3.636, 11.991], [2.568, 8.235, 5.42], [3.176, 2.007, 11.242], [8.727, 3.839, 7.049], [1.811, 1.14, 15.375], [7.082, 1.095, 9.625], [7.56, 3.459, 5.96], [8.9, 7.887, 10.526], [10.188, 4.301, 6.412], [9.978, 4.457, 13.013], [1.618, 2.688, 5.571], [0.97, 7.788, 8.773], [1.331, 6.216, 8.987], [1.9, 2.714, 15.754], [4.386, 8.223, 7.497], [0.061, 2.093, 12.136], [6.209, 0.022, 7.416], [2.033, 3.926, 12.497], [0.701, 8.116, 7.239], [10.209, 9.089, 5.22], [0.48, 4.1, 10.396], [3.298, 3.604, 11.505], [6.171, 10.5, 5.786], [0.667, 1.459, 7.676], [7.842, 9.108, 10.217], [3.308, 3.53, 15.78], [4.207, 7.408, 10.042], [5.818, 1.536, 5.325], [7.659, 10.104, 5.211], [1.819, 3.884, 7.927], [4.148, 8.184, 5.875], [5.887, 1.155, 8.526], [1.2, 8.951, 5.934], [4.926, 4.071, 5.772], [9.696, 1.158, 8.267], [5.078, 9.391, 5.285], [3.622, 6.942, 14.476], [6.279, 4.517, 11.843], [1.77, 10.483, 5.946], [5.759, 2.565, 7.735], [4.157, 6.467, 17.432], [4.395, 2.593, 22.365], [0.394, 9.596, 20.777], [1.783, 2.602, 17.425], [0.832, 3.79, 15.238], [5.698, 9.725, 18.582], [7.061, 7.843, 21.262], [3.795, 9.148, 18.301], [4.397, 6.091, 22.364], [3.252, 0.843, 22.787], [6.992, 2.612, 17.007], [5.694, 7.841, 22.735], [1.404, 7.826, 19.153], [0.397, 6.095, 20.776], [5.645, 9.595, 20.778], [10.423, 9.944, 13.704], [0.442, 4.342, 22.732], [8.171, 2.593, 20.973], [8.173, 6.093, 20.972], [10.404, 5.514, 15.041], [9.417, 8.001, 18.304], [9.503, 2.557, 16.941], [1.75, 4.689, 19.031], [5.726, 5.981, 18.645], [6.878, 0.483, 14.73], [8.971, 1.878, 14.335], [8.501, 4.343, 22.784], [0.344, 6.175, 18.594], [5.642, 2.594, 20.778], [3.253, 7.844, 22.786], [1.614, 6.232, 16.755], [1.612, 0.746, 19.142], [0.392, 2.592, 20.774], [9.646, 2.592, 22.361], [3.25, 4.344, 22.789], [4.527, 4.175, 18.515], [5.692, 4.342, 22.734], [9.649, 9.592, 22.365], [6.799, 0.839, 19.224], [9.646, 6.092, 22.362], [0.445, 0.844, 22.734], [2.964, 4.723, 17.387], [1.81, 4.343, 21.261], [2.923, 9.594, 20.974], [0.113, 2.401, 18.67], [5.645, 6.092, 20.777], [5.848, 9.153, 13.398], [6.487, 7.861, 19.038], [4.63, 1.104, 17.972], [8.503, 0.845, 22.789], [4.397, 9.593, 22.363], [7.06, 0.843, 21.263], [7.113, 5.976, 17.206], [0.153, 9.558, 18.629], [8.301, 1.044, 16.2], [9.326, 7.497, 14.991], [2.92, 2.594, 20.976], [2.924, 6.092, 20.975], [5.812, 2.545, 18.635], [5.693, 0.845, 22.736], [1.809, 0.842, 21.26], [3.131, 8.11, 16.626], [6.984, 4.314, 19.106], [8.172, 9.593, 20.981], [1.811, 7.843, 21.26], [7.079, 9.697, 16.95], [8.502, 7.84, 22.788], [0.444, 7.844, 22.733], [7.059, 4.343, 21.26], [9.56, 0.726, 18.774], [8.326, 4.235, 17.316], [8.179, 7.636, 16.66], [6.549, 0.22, 12.984], [8.176, 0.412, 12.063], [9.617, 5.896, 16.921], [9.673, 0.913, 13.016], [4.422, 9.408, 15.903], [8.568, 4.546, 15.171], [6.06, 9.473, 15.307], [2.83, 0.542, 17.589], [10.039, 8.185, 13.543], [0.844, 10.1, 15.348], [8.576, 3.54, 13.728], [2.007, 8.809, 14.739], [0.873, 6.861, 13.685], [4.742, 3.992, 12.06], [6.598, 7.75, 15.37], [9.271, 7.978, 12.066], [9.76, 10.183, 16.248], [7.28, 3.508, 12.608], [9.689, 4.272, 18.833], [5.574, 7.22, 13.733]]}, "structure_after_r2SCAN": {"cell_angstrom": [10.5, 10.5, 28.0], "elements": "Si O Si O O Si Si O Si O O O O Si O Si O O O O Si O Si O O Si Si Si O O O O Si O O Si O O O Si O O O Si O Si O O O O O O O Si Si O O O O O O O Si Si Si O Si O O Si O O O Hf O O O Hf Hf O Hf O O O O O O O O O O Hf O O O Hf O O O Hf O O O O O Hf O O O Hf O Hf O Hf Hf O Hf O O O O O Hf Hf O Hf Hf O O O Hf O Hf Hf O O Hf O O O Hf O Hf Hf Al O O Al O O Al Sc Al Al Al O O O O O O O O Sc", "tags": "00001100011011111111101000011110101011010100110101001100111000000000110012211121221212212221111111212211222122122122121112221111221221122122211111111111111111111111", "positions_angstrom": [[4.75, 7.036, 8.558], [2.42, 5.132, 5.812], [0.911, 1.338, 6.077], [9.968, 1.146, 5.308], [9.604, 0.652, 9.8], [7.338, 5.653, 9.231], [4.015, 5.354, 6.189], [6.361, 6.863, 8.768], [9.177, 10.267, 5.741], [10.131, 8.144, 9.55], [5.486, 1.122, 11.853], [8.077, 5.046, 7.91], [1.66, 9.644, 16.816], [4.221, 0.894, 10.92], [6.579, 4.562, 10.167], [2.399, 7.642, 13.585], [3.075, 4.526, 10.119], [8.405, 6.384, 10.186], [4.538, 0.885, 9.328], [2.072, 8.735, 9.48], [1.681, 4.698, 9.321], [4.184, 5.686, 7.798], [3.155, 8.512, 10.649], [8.884, 2.545, 8.022], [4.571, 6.675, 5.401], [6.017, 2.934, 6.164], [1.333, 4.062, 6.405], [8.152, 0.17, 10.352], [2.654, 7.79, 12.008], [6.371, 6.014, 12.414], [3.595, 9.94, 11.204], [9.097, 10.41, 7.381], [0.521, 3.704, 11.91], [2.568, 8.235, 5.42], [3.159, 2.076, 11.178], [8.727, 3.839, 7.049], [1.906, 1.253, 15.128], [7.088, 1.098, 9.608], [7.56, 3.459, 5.96], [8.877, 7.877, 10.503], [10.188, 4.301, 6.412], [9.996, 4.542, 12.892], [1.618, 2.688, 5.571], [0.97, 7.788, 8.773], [1.396, 6.246, 8.952], [2.015, 2.827, 15.502], [4.386, 8.223, 7.497], [0.09, 2.163, 12.026], [6.209, 0.022, 7.416], [2.047, 3.991, 12.447], [0.701, 8.116, 7.239], [10.209, 9.089, 5.22], [0.505, 4.168, 10.332], [3.316, 3.661, 11.472], [6.171, 10.5, 5.786], [0.667, 1.459, 7.676], [7.833, 9.102, 10.159], [3.422, 3.639, 15.509], [4.229, 7.474, 10.022], [5.818, 1.536, 5.325], [7.659, 10.104, 5.211], [1.819, 3.884, 7.927], [4.148, 8.184, 5.875], [5.887, 1.155, 8.526], [1.2, 8.951, 5.934], [4.926, 4.071, 5.772], [9.696, 1.158, 8.267], [5.078, 9.391, 5.285], [3.675, 7.019, 14.353], [6.288, 4.53, 11.792], [1.77, 10.483, 5.946], [5.759, 2.565, 7.735], [4.228, 6.574, 17.255], [4.534, 2.706, 22.124], [0.534, 9.71, 20.536], [1.924, 2.718, 17.178], [0.911, 3.91, 15.082], [5.802, 9.832, 18.371], [7.2, 7.956, 21.022], [3.89, 9.278, 18.129], [4.536, 6.205, 22.123], [3.391, 0.957, 22.546], [7.098, 2.706, 16.79], [5.833, 7.955, 22.494], [1.551, 7.939, 18.899], [0.536, 6.208, 20.536], [5.784, 9.709, 20.538], [10.482, 10.038, 13.551], [0.581, 4.456, 22.491], [8.31, 2.706, 20.733], [8.312, 6.207, 20.731], [10.456, 5.613, 14.892], [9.54, 8.107, 18.135], [9.61, 2.649, 16.766], [1.884, 4.779, 18.798], [5.81, 6.072, 18.415], [6.928, 0.574, 14.601], [9.031, 1.96, 14.213], [8.64, 4.456, 22.544], [0.463, 6.288, 18.377], [5.781, 2.708, 20.537], [3.392, 7.957, 22.545], [1.69, 6.332, 16.541], [1.746, 0.877, 18.905], [0.531, 2.705, 20.533], [9.785, 2.705, 22.121], [3.389, 4.457, 22.549], [4.639, 4.263, 18.235], [5.831, 4.455, 22.494], [9.788, 9.705, 22.124], [6.924, 0.946, 18.984], [9.785, 6.205, 22.121], [0.584, 0.957, 22.493], [3.062, 4.813, 17.135], [1.949, 4.457, 21.02], [3.062, 9.707, 20.734], [0.253, 2.518, 18.447], [5.784, 6.206, 20.536], [5.908, 9.23, 13.257], [6.614, 7.957, 18.78], [4.77, 1.194, 17.712], [8.642, 0.958, 22.548], [4.536, 9.707, 22.123], [7.199, 0.956, 21.023], [7.173, 6.03, 16.99], [0.255, 9.685, 18.394], [8.383, 1.131, 16.058], [9.411, 7.625, 14.9], [3.059, 2.707, 20.735], [3.063, 6.205, 20.734], [5.915, 2.641, 18.4], [5.832, 0.958, 22.495], [1.948, 0.956, 21.019], [3.199, 8.207, 16.487], [7.089, 4.405, 18.89], [8.311, 9.707, 20.74], [1.95, 7.956, 21.02], [7.193, 9.784, 16.761], [8.642, 7.954, 22.548], [0.583, 7.958, 22.492], [7.198, 4.456, 21.02], [9.688, 0.852, 18.618], [8.431, 4.319, 17.152], [8.237, 7.71, 16.536], [6.567, 0.317, 12.883], [8.188, 0.447, 11.996], [9.679, 5.996, 16.766], [9.698, 0.987, 12.891], [4.506, 9.481, 15.742], [8.624, 4.64, 15.034], [6.142, 9.547, 15.148], [2.961, 0.656, 17.347], [10.094, 8.286, 13.444], [0.938, 10.217, 15.163], [8.617, 3.615, 13.622], [2.063, 8.899, 14.57], [0.91, 6.938, 13.555], [4.754, 4.025, 12.047], [6.676, 7.83, 15.221], [9.231, 8.013, 12.04], [9.894, 10.316, 16.115], [7.298, 3.526, 12.541], [9.82, 4.379, 18.647], [5.626, 7.299, 13.605]]}, "run_times": ["melt and quench of 2 cells with the learned potential PET-MAD, 64 runs (164 atoms): 2,439 to 7,395 s each on 4 vCPUs (AMD EPYC, Intel Xeon).", "r²SCAN relaxation, 128 runs (164 atoms): 96 to 941 s each on 16 vCPUs (AMD EPYC, Intel Xeon).", "HSE06 single point, 4 runs (164 atoms): 360 to 808 s each on 16 vCPUs (AMD EPYC, Intel Xeon)."]}